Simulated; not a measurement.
{"formula": "K2NaGaP2", "space_group": "Ibam", "property": "dielectric response", "method": {"name": "r²SCAN perturbation theory for the field, and r²SCAN+rVV10 finite displacements for the vibrations, at 0 K", "program": "dft", "known_error": "In our tests against measurements, in r²SCAN, electronic permittivities of main-group and closed-shell compounds were typically 4% too high (65 crystals), and static ones under 20 were 4% off (85, mostly measured at room temperature)."}, "notes": ["The indices and the reflectance, at normal incidence, hold well below the gap and above the vibrations, and the polarisability is by Clausius and Mossotti's relation. A single permittivity is a mean over directions, and the single index and the reflectance follow from the mean electronic permittivity. The principal indices are listed lowest first, and the birefringence is their spread.", "Tensors have x along a and y in the plane of a and b, and a Born tensor is that of the atom at its site's listed position, with a row for each direction of the field.", "The listed frequencies are harmonic, at Γ and transverse, with each degenerate set given once. Stability away from Γ wasn't calculated.", "The remaining notes are on the crystal's structure and ground state.", "The gap in r²SCAN+rVV10 is typically 20 to 30% too narrow, by our tests."], "structure": {"cell": {"a": 6.54, "b": 14.387, "c": 6.35}, "sites": [["K", "8j", 0.2407, 0.1741, 0], ["Na", "4a", 0, 0, 0.25], ["Ga", "4b", 0.5, 0, 0.25], ["P", "8j", 0.2, 0.4075, 0]], "relaxed_in": "r²SCAN+rVV10", "starting_structure": "a measured one from the Crystallography Open Database"}, "values": {"static_permittivity": 10.8, "electronic_permittivity": 5.75, "ionic_permittivity": 5.01, "refractive_index": 2.4, "principal_refractive_indices": [2.229, 2.362, 2.587], "birefringence": 0.358, "reflectance_below_the_gap": 0.169, "electronic_polarisability_Å3_per_formula_unit": 21.8, "static_permittivity_tensor": [[9.66, 0, 0], [0, 8.8, 0], [0, 0, 13.8]], "electronic_permittivity_tensor": [[5.58, 0, 0], [0, 4.97, 0], [0, 0, 6.69]], "born_charges_e": [{"site": "K", "mean": 1.12, "tensor": [[0.99, -0.26, 0], [-0.11, 1.3, 0], [0, 0, 1.07]]}, {"site": "Na", "mean": 0.82, "tensor": [[1.33, 0, 0], [0, 0.3, 0], [0, 0, 0.82]]}, {"site": "Ga", "mean": 2.03, "tensor": [[1.46, 0, 0], [0, 1.01, 0], [0, 0, 3.61]]}, {"site": "P", "mean": -2.54, "tensor": [[-2.39, 0.63, 0], [0.5, -1.96, 0], [0, 0, -3.29]]}], "infrared_active_frequencies_cm-1": [89, 98, 107, 130, 148, 152, 155, 183, 239, 240, 247, 266, 282], "permittivity_that_each_adds": [0.3, 0.56, 0.36, 0.2, 0.43, 0.06, 0.21, 0.06, 0.0, 1.74, 0.37, 0.44, 0.27], "other_optical_frequencies_cm-1": [87, 97, 98, 100, 101, 107, 133, 136, 139, 166, 169, 179, 191, 216, 252, 259, 263, 273, 284, 292], "highest_polar_longitudinal_frequency_cm-1": 322}, "ground_state": {"method": "r²SCAN+rVV10", "program": "dft", "energy_above_hull_meV_per_atom": 0, "magnetic_order": "none"}, "notes_on_the_results": {"notes": ["Of the 5.01 that the ions add to the mean permittivity, 1.74 comes from the vibration at 240 cm⁻¹ (kinetic energy 64% P, 25% Ga and 11% Na), 0.56 from that at 98 cm⁻¹ (66% K and 22% Ga) and 0.44 from that at 266 cm⁻¹ (57% P and 41% Ga). The lowest vibration that adds 0.1 or more is at 89 cm⁻¹ (76% K and 15% Ga), and adds 0.30. The polar vibrations' mean frequency, weighted by what each adds and taken over inverse squares, is 151 cm⁻¹.", "The lowest optical vibration's kinetic energy is 100% K, and the highest one's 76% P and 23% Ga.", "The structure's symmetry forbids piezoelectricity."]}, "run_times": {"this_property": ["r²SCAN+rVV10 finite-difference Γ-point phonons with their ground state (12 atoms, 48 k-points): 52 s on 16 vCPUs (AMD EPYC).", "r²SCAN DFPT permittivity and Born charges with their ground state (12 atoms, 48 k-points, further k-points of its own for the field's response): 33 s on 16 vCPUs (AMD EPYC).", "Together these used 23 vCPU-minutes."]}}